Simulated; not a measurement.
{"formula": "Eu", "space_group": "P6_3/mmc", "property": "orbital make-up of the electronic states", "method": {"name": "r²SCAN, with Löwdin's projections of the states", "program": "our DFT code", "known_error": "In our tests on 61 crystals, our DFT code and VASP agreed within 0.05 eV on a centre and 1 point on a share nine times in ten, but another choice of orbitals often changes a share by 10 to 60% of itself, and typically moves a centre by 0.1 eV, or by 0.3 for an early metal's d and 0.7 for a metal's p."}, "notes": ["Our DFT code projects the states on free atoms' orbitals, made orthogonal by Löwdin's method, and our own script averages over energy, so counts and shares are approximate.", "A shell's centre is the mean energy of the middle 80% of its filled states, over all its element's atoms, and its marks are the means around their 10% and 90% points. Its count includes its share of the bonds, so a formally empty shell has one too.", "Energies are from the Fermi level, and states are counted down to −12 eV, or −17 for Eu 5d. A shell may have gaps between its marks, so its centre is a mean and needn't be a level. Weight in a distant band can pull a mark far out, and the centre too.", "Densities of states are of both spins, and are converged to about 5%, except beside narrow peaks and in dips. Those at the Fermi level are averaged over about 0.1 eV, so beside a steep edge they take in its tail.", "The rest of the states lies in shells that aren't named, such as most elements' outer s, or in no orbital, as between the atoms. Most metals' empty p shells aren't projected on, so their neighbours' counts and shares take in part of that weight.", "The d shell of Eu is wide enough to take in part of the neighbours' states, so its weight in the filled states and at the Fermi level can be too high.", "These states are calculated without spin–orbit coupling, which would split Eu 4f.", "The remaining notes are on the crystal's structure and ground state.", "r²SCAN puts Eu's filled 4f levels too high, which narrows the gap of a compound of divalent Eu or closes it, and its volume can be 5% too small.", "r²SCAN can choose the wrong magnetic order in a metal."], "caution": "The crystal's structure or ground state is in some doubt; see the notes after the results.", "values": {"filled_shells": {"Eu 5d": {"electrons_per_atom": 1.4, "centre_eV": -0.83, "lower_mark_eV": -1.9, "upper_mark_eV": -0.1}, "Eu 4f": {"electrons_per_atom": 6.9, "centre_eV": -0.46, "lower_mark_eV": -0.6, "upper_mark_eV": -0.3}}, "states_at_the_fermi_level_per_eV_per_atom": 1.59, "mean_states_per_eV_per_atom_in_ranges_from_the_fermi_level": {"−1.5 to 0 eV": 5.55, "−0.3 to 0 eV": 2.13, "0 to 0.3 eV": 1.06, "0 to 1.5 eV": 1.16}, "shares_at_the_fermi_level_percent": {"Eu 5d": 62, "Eu 4f": 24, "the rest": 14}, "states_at_the_fermi_level_per_eV_per_atom_of_its_element": {"Eu 5d": 0.99, "Eu 4f": 0.38}}, "structure": {"cell": {"a": 3.942, "c": 6.344}, "sites": [["Eu", "2c", "1/3", "2/3", 0.25]], "relaxed_in": "r²SCAN", "starting_structure": "a calculated one from the Materials Project"}, "ground_state": {"method": "r²SCAN", "program": "our DFT code", "energy_above_hull_meV_per_atom": 7, "magnetic_order": "antiferromagnetic"}, "notes_on_the_results": {"notes": ["Within 1.5 eV of the Fermi level the density of states, per eV and atom and averaged over about 0.1 eV, is highest (24.97) at −0.45 eV. It stays above half of that from −0.58 to −0.33 eV. Within 1.5 eV of the Fermi level it is lowest (0.36) at +0.35 eV.", "The remaining notes are on the crystal's structure and ground state.", "In its magnetic order, a distortion shifts atoms by up to 0.08 Å, which is averaged out in the structure that is given.", "r²SCAN puts another form of this element lower, and its energy above the hull is measured from that."]}, "run_times": {"this_property": ["Our DFT code, r²SCAN single point with density of states (4 atoms, 300 k-points, 2,166-point k-mesh for the density of states, spin-polarised): 17 s on 16 vCPUs (AMD EPYC)."]}}